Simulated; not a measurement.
{"formula": "Ti4GaSbN2", "space_group": "P-6m2", "property": "electric field gradients and quadrupole couplings", "method": {"name": "r²SCAN", "program": "dft", "known_error": "In our tests on 74 crystals, none a known magnet or with a U, 83 quadrupole couplings lay typically 10% from the measured ones, but small ones can be far off, and in four salts with nearly degenerate d orbitals Fe's Mössbauer splittings were mostly 1.6 to 3 times too large."}, "notes": ["The gradients are for atoms at rest. Vzz is the tensor's principal value of largest size. A coupling is the size of eQVzz/h, for the isotope's tabulated quadrupole moment Q (Stone, IAEA, INDC(NDS)-0833, 2021). A site's number counts its element's sites in the structure's order.", "Spin–orbit coupling is left out, which can move the gradients at and beside Sb. In our tests it moved some heavy elements' by next to nothing, and Bi's in Bi₂Se₃ by over half.", "The gradients are those of the magnetic state, whose order, uneven filling of the orbitals or slight distortion can give a site a gradient or an asymmetry that the structure's symmetry forbids. Where it makes a site's atoms differ, the largest is given. An NQR line leaves out the hyperfine field of that order, which would split it."], "caution": "Some of these results are doubtful; see the notes after them.", "values": {"sites": {"Ti1": {"Vzz_1e21_V_per_m2": 1.54, "asymmetry": 0.0, "isotope": "49Ti", "quadrupole_coupling_size_MHz": 9.17, "highest_NQR_line_MHz": 1.97}, "Ti2": {"Vzz_1e21_V_per_m2": 1.16, "asymmetry": 0.0, "isotope": "49Ti", "quadrupole_coupling_size_MHz": 6.9, "highest_NQR_line_MHz": 1.48}, "Ga": {"Vzz_1e21_V_per_m2": -15.7, "asymmetry": 0.0, "isotope": "69Ga", "quadrupole_coupling_size_MHz": 64.9, "highest_NQR_line_MHz": 32.4}, "Sb": {"Vzz_1e21_V_per_m2": -21.0, "asymmetry": 0.0, "Vzz_axis": "along c", "isotope": "121Sb", "quadrupole_coupling_size_MHz": 276, "highest_NQR_line_MHz": 82.8}, "N": {"Vzz_1e21_V_per_m2": -0.22, "asymmetry": 0.0, "isotope": "14N", "quadrupole_coupling_size_MHz": 0.109, "highest_NQR_line_MHz": 0.082}}}, "structure": {"cell": {"a": 3.13, "c": 12.969}, "sites": [["Ti", "2g", 0, 0, 0.331], ["Ti", "2h", "1/3", "2/3", 0.1646], ["Ga", "1a", 0, 0, 0], ["Sb", "1d", "1/3", "2/3", 0.5], ["N", "2i", "2/3", "1/3", 0.2468]], "relaxed_in": "r²SCAN", "starting_structure": "a calculated one from the Open Quantum Materials Database"}, "ground_state": {"method": "r²SCAN", "program": "dft", "energy_above_hull_meV_per_atom": 118, "magnetic_order": "ferromagnetic", "kind_of_order_is_decided_in_this_method": false}, "notes_on_the_results": {"notes": ["By Löwdin's projections, Sb's p orbital along the axis of Vzz holds 1.38 electrons, and the two across it 1.12 each on average. These counts move charge from anions to cations, so they compare only between sites with like neighbours, and to about 0.03 electron. In our tests such counts followed large changes of a gradient, but not always those of about 10%.", "At Ti1, Ti2, Ga and N, a coarser mesh of k-points may change the gradient by up to a quarter, or by 0.04 × 10²¹ V/m² where it is small.", "The remaining notes are on the crystal's structure and ground state.", "The magnetic order is undecided, since the lowest states are too close to rank with confidence. DFT often gives a metal weak moments that the real one lacks, so this one's may not be real."]}, "run_times": {"this_property": ["r²SCAN single point with electric field gradients, 2 runs (8 atoms, spin-polarised): 36 s (2,000 k-points) and 57 s (4,732 k-points) on 16 vCPUs.", "r²SCAN single point (8 atoms, 1,024 k-points, spin-polarised): 2.1 min on 4 vCPUs (Intel Xeon).", "Together these used 33 vCPU-minutes."]}}